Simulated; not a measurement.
{"formula": "C4H16Fe3N4Se4", "space_group": "C2/c", "property": "magnetic ground state among collinear orders", "method": {"name": "r²SCAN+rVV10", "program": "dft", "known_error": "On insulators without a U in our tests, it told rightly whether a magnet has a net moment or is an antiferromagnet in 124 of 135, missed measured ordered moments by 0.4 μB on average, and gave an order to 9 of 22 that really have none. Its competing phases and elements may have used any of our builds. Put on one zero, their energies agreed within 0.13 meV per atom in nine of ten, but about one magnetic run in fifty ended in another state."}, "notes": ["The moments are spins alone, and a site's is that within a sphere whose radius is about 0.4 of its atom's shortest bond.", "A label such as Fe1 counts that element's sites, in the structure's order.", "Without a U, the gap in r²SCAN+rVV10 of a compound with moments on an open d shell can be several times too narrow."], "caution": "Some of these results are doubtful; see the notes after them.", "structure": {"cell": {"a": 16.999, "b": 7.831, "c": 11.657, "beta": 121.47}, "sites": [["N", "8f", 0.1478, 0.0543, 0.953], ["N", "8f", 0.2428, 0.1332, 0.8235], ["H", "8f", 0.0677, 0.0751, 0.7437], ["H", "8f", 0.0812, 0.1386, 0.3024], ["H", "8f", 0.0933, 0.1032, 0.9567], ["H", "8f", 0.1748, 0.0864, 0.2014], ["H", "8f", 0.1734, 0.043, 0.5208], ["H", "8f", 0.2018, 0.2091, 0.7427], ["H", "8f", 0.1951, 0.378, 0.1694], ["H", "8f", 0.2485, 0.1231, 0.3769], ["Fe", "4c", 0.25, 0.25, 0], ["Fe", "8f", 0.0016, 0.4863, 0.6242], ["C", "8f", 0.116, 0.016, 0.3182], ["C", "8f", 0.1981, 0.035, 0.3014], ["Se", "8f", 0.0128, 0.2633, 0.498], ["Se", "8f", 0.1288, 0.4825, 0.8473]], "relaxed_in": "r²SCAN+rVV10", "starting_structure": "a measured one from the Crystallography Open Database"}, "values": {"magnetic_order": "antiferromagnetic", "kind_of_order_is_decided_in_this_method": true, "net_moment_μB_per_formula_unit": 0.0, "site_moments_μB": {"Fe1": [3.37, -3.37], "Fe2": [3.36, -3.36]}, "list_of_orders": [{"order": "the ground state's order (spins opposed in all of the Fe2–Fe2 pairs at 2.88 Å, all at 2.94 Å, none of the Fe1–Fe2 pairs at 4.12 Å and all at 4.51 Å)", "energy_meV_per_magnetic_atom": -342}, {"order": "spins opposed in all of the Fe2–Fe2 pairs at 2.88 Å, all at 2.94 Å, half of the Fe1–Fe2 pairs at 4.12 Å and half at 4.51 Å", "energy_meV_per_magnetic_atom": -331}, {"order": "spins opposed in all of the Fe2–Fe2 pairs at 2.88 Å, none at 2.94 Å, half of the Fe1–Fe2 pairs at 4.12 Å and half at 4.51 Å", "energy_meV_per_magnetic_atom": -247}, {"order": "parallel spins", "energy_meV_per_magnetic_atom": 0}]}, "ground_state": {"method": "r²SCAN+rVV10", "program": "dft", "energy_above_hull_meV_per_atom": 52}, "notes_on_the_results": {"notes": ["By their coarse meshes of k-points, the list's energies can be several meV off.", "Spins are opposed in all of the Fe2–Fe2 pairs at 2.88 Å and in all at 2.96 Å. The spins form alternating (1 0 −2) layers, 2.9 Å apart.", "This is the lowest state found from 33 collinear starts. The list's distances and energies, per Fe, are from rougher runs with fewer k-points, on one structure from earlier in the search, far from the final one. With the two compared states relaxed and with the full k-points, this state lies 215 meV per Fe below parallel spins. The list leaves out further states, from −192 up. In the list, the state at 0 is a metal."]}}